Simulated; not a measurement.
{"formula": "C7H6K3N3O4PbS3", "space_group": "P2_1/m", "property": "relaxed structure and formation energy", "method": {"name": "r²SCAN+rVV10", "program": "our DFT code", "known_error": "On molecular and organic crystals with hydrogen in our tests, none with a Hubbard U, it put 14 formation energies 0.1 eV per atom below their measured enthalpies, and made volumes 5% too small, on average. Its competing phases and elements may have used any of our builds. Put on one zero, their energies agreed within 0.13 meV per atom in nine of ten, but about one magnetic run in fifty ended in another state."}, "notes": ["The values with spin–orbit coupling rest on a further run, with no atom moved. All the others leave it out. In our tests on six compounds, our DFT code and VASP differed by 0.01 eV per atom on average in the coupling's effect on the formation energy.", "The hull is built from a list of measured and predicted phases of these elements, in the same method. Most of those were relaxed by a learned potential and then loosely by DFT, which in a few left the potential's cell as it was.", "Without spin–orbit coupling, which lowers free atoms of Tl, Pb, Bi and Po, the cohesive energy is too high.", "The formation energy leaves out zero-point energy, which matters with so much hydrogen.", "An organic compound can lie far above the hull and still keep, since its bonds change only over high barriers.", "The groups are judged by their atoms' distances, and leave out bonds to metals.", "A label such as K1 counts that element's sites, in the structure's order.", "Our list of phases has no other structure of this formula, so none was compared.", "The gap in r²SCAN+rVV10 is typically 20 to 30% too narrow, by our tests.", "With spin–orbit coupling a gap in r²SCAN+rVV10 is usually too narrow, so it needn't be nearer the real one than the gap without."], "caution": "Some of these results are doubtful; see the notes after them.", "values": {"formation_energy_eV_per_atom": -0.654, "energy_above_hull_meV_per_atom": 142, "cohesive_energy_eV_per_atom": 4.69, "band_gap_eV": 4.03, "gap_is_direct": false, "least_direct_gap_eV": 4.05, "density_g_per_cm3": 2.43, "volume_Å3_per_atom": 15.61, "magnetic_order": "none", "formation_energy_with_spin_orbit_eV_per_atom": -0.642, "band_gap_with_spin_orbit_eV": 3.59, "least_direct_gap_with_spin_orbit_eV": 3.6, "covalent_groups_of_non_metals_per_formula_unit": {"CNS": 3, "C2H3O2": 2}, "dimensions_of_bonding": 3, "is_polar": false, "nearest_neighbours_Å": {"C–H": 1.09, "C–N": 1.17, "C–O": 1.26, "C–S": 1.61, "Pb–O": 2.43, "K–O": 2.68}, "neighbours": {"K1": "4 O (2 at 2.78 and 2 at 2.82 Å), 1 N at 2.88 Å and 4 S (2 at 3.34, 1 at 3.49 and 1 at 3.65 Å)", "K2": "2 O at 2.68 and 2.71 Å, 3 N (2 at 2.75 and 1 at 3.03 Å) and 1 S at 3.24 Å", "Pb": "4 O (2 at 2.43 and 2 at 2.69 Å), 1 N at 2.57 Å and 2 S at 3.29 Å [1 more S at 3.68 Å]", "C1 and C2": "1 N at 1.17 to 1.19 Å and 1 S at 1.61 to 1.64 Å (N–C–S 179 to 180°)", "C3": "2 O at 1.26 and 1.28 Å (121° apart) and 1 C at 1.50 Å", "C4": "3 H (2 at 1.09 and 1 at 1.10 Å) and 1 C at 1.50 Å", "O1 and O2": "1 C at 1.26 to 1.28 Å, 1 Pb at 2.43 to 2.69 Å and 2 K at 2.68 to 2.82 Å", "N1": "1 C at 1.19 Å, 1 Pb at 2.57 Å (C–N–Pb 118°) and 3 K (1 at 2.88 and 2 at 3.03 Å)", "N2": "1 C at 1.17 Å and 2 K at 2.75 Å", "H1, H2 and H3": "1 C at 1.09 to 1.10 Å", "S1": "1 C at 1.61 Å and 2 K at 3.49 and 3.65 Å", "S2": "1 C at 1.64 Å, 2 K at 3.24 and 3.34 Å and 1 Pb at 3.29 Å"}, "shortest_distances_of_other_pairs_Å": {"Pb–C": 2.92, "K–C": 3.4, "K–K": 3.78, "K–Pb": 3.95}, "lowest_mixture_of_other_formulas": [{"formula": "K2C3O3N3H", "space_group": "Cmcm", "share_of_atoms": 0.261, "formation_energy_eV_per_atom": -1.063}, {"formula": "(NH4)2S", "space_group": "Fm-3m", "share_of_atoms": 0.252, "formation_energy_eV_per_atom": -0.377, "structure_is_from": "OQMD"}, {"formula": "C", "share_of_atoms": 0.194}, {"formula": "K2SO4", "space_group": "Pnma", "share_of_atoms": 0.145, "formation_energy_eV_per_atom": -2.098, "structure_is_from": "the Materials Project"}, {"formula": "PbS", "space_group": "Fm-3m", "share_of_atoms": 0.074, "formation_energy_eV_per_atom": -0.671, "structure_is_from": "the Materials Project"}, {"formula": "KSH", "space_group": "P2_1/m", "share_of_atoms": 0.052, "formation_energy_eV_per_atom": -0.92, "structure_is_from": "the Materials Project"}, {"formula": "K2S3", "space_group": "Cmc2_1", "share_of_atoms": 0.022, "formation_energy_eV_per_atom": -0.972, "structure_is_from": "the Materials Project"}], "energy_above_that_mixture_meV_per_atom": 142}, "structure": {"cell": {"a": 6.183, "b": 18.897, "c": 7.53, "beta": 106.69}, "sites": [["K", "2e", 0.2671, 0.25, 0.0715], ["K", "4f", 0.3692, 0.0925, 0.3952], ["Pb", "2e", 0.9353, 0.25, 0.4477], ["C", "2e", 0.4892, 0.25, 0.6196], ["C", "4f", 0.0533, 0.5784, 0.3389], ["C", "4f", 0.2074, 0.6362, 0.8236], ["C", "4f", 0.2419, 0.5691, 0.9342], ["O", "4f", 0.0117, 0.6648, 0.7777], ["O", "4f", 0.3672, 0.6622, 0.7724], ["N", "2e", 0.3583, 0.25, 0.4692], ["N", "4f", 0.2157, 0.5438, 0.3988], ["H", "4f", 0.1011, 0.5588, 0.99], ["H", "4f", 0.2571, 0.5254, 0.8431], ["H", "4f", 0.3989, 0.5721, 0.0465], ["S", "2e", 0.6656, 0.25, 0.824], ["S", "4f", 0.1757, 0.1256, 0.744]], "relaxed_in": "r²SCAN+rVV10", "before_relaxation": {"source": "a measured one from the Crystallography Open Database", "space_group": "P2_1/m", "cell": {"a": 6.197, "b": 19.25, "c": 7.635, "beta": 106.98}, "sites": [["K", "2e", 0.2441, 0.25, 0.0937], ["K", "4f", 0.3539, 0.0942, 0.4252], ["Pb", "2e", 0.9169, 0.25, 0.474], ["C", "2e", 0.4724, 0.25, 0.6432], ["C", "4f", 0.0691, 0.5782, 0.3179], ["C", "4f", 0.2257, 0.6394, 0.7937], ["C", "4f", 0.264, 0.5741, 0.9083], ["O", "4f", 0.0304, 0.6665, 0.7468], ["O", "4f", 0.3839, 0.664, 0.7412], ["N", "2e", 0.3449, 0.25, 0.4972], ["N", "4f", 0.2262, 0.5434, 0.3786], ["H", "4f", 0.1391, 0.5678, 0.9612], ["H", "4f", 0.2717, 0.5341, 0.8311], ["H", "4f", 0.406, 0.5782, 0.0069], ["S", "2e", 0.6475, 0.25, 0.8492], ["S", "4f", 0.1568, 0.1268, 0.7653]]}}, "measured": ["Measured at 140 K: a = 6.197 Å, b = 19.250 Å, c = 7.635 Å and β = 106.98° (Ng, Acta Crystallographica E, 2009; COD 2222480). The relaxed volume is 3.2% smaller. In the measured cell, the relaxed fractional coordinates put every atom but H within 0.30 Å of its measured place, and every H within 0.41 Å. A measured place of H is often rough, above all where it was found with X-rays, which hardly see H and put it too near the atom that it is bonded to. One C atom's nearest N in the measured crystal lies at 1.16 Å, and in the relaxed one those two lie 1.19 Å apart. Either the calculation or the measurement may be at fault, since published coordinates are often much less sure than the cell."], "notes_on_the_results": {"notes": ["DFT reaches this structure both by itself and after a learned potential has taken the relaxation's first steps. No distortion of lower symmetry was looked for, except any that an order of spins or orbitals brings, so the crystal may be unstable against one.", "The formation energy is relative to bcc K, fcc Pb, graphite, O₂ molecules, N₂ molecules, H₂ molecules and orthorhombic S₈.", "No moments survive from a start with parallel spins.", "The band gap is indirect, from the zone-boundary point k = (0, 0, 0.5) to the zone-boundary point k = (0.5, 0, 0). The least direct gap lies at the zone-boundary point k = (0.5, 0, 0). Here k is in the reciprocal axes of the conventional cell.", "Its band edges weren't searched for again with spin–orbit coupling, so its gap with that may be too wide."]}, "run_times": {"relaxation_and_ground_state": ["The learned potential PET-MAD, first guess at the structure, which DFT may not use (54 atoms): 33 s on 4 vCPUs (AMD EPYC).", "Our DFT code, r²SCAN+rVV10 single point, 4 runs (54 atoms): from 9 s (10 k-points) to 23 s (60 k-points) on 16 vCPUs (AMD EPYC), summing to 67 s.", "Our DFT code, r²SCAN+rVV10 relaxation, 3 runs (54 atoms): from 21 s (10 k-points, 8 steps) to 42 s (10 k-points, 13 steps) on 16 vCPUs (AMD EPYC), summing to 1.7 min.", "Our DFT code, r²SCAN+rVV10 single point with band energies, 3 runs (54 atoms, 12 k-points): from 27 s (bands at 46 k-points) to 28 s (bands at 42 k-points) on 16 vCPUs (AMD EPYC), summing to 82 s.", "Our DFT code, r²SCAN+rVV10+SOC single point with band energies (54 atoms, 10 k-points, bands at 12 k-points): 36 s on 16 vCPUs (AMD EPYC).", "Together these used 79 vCPU-minutes."]}}